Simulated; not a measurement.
{"material": "amorphous SiO₂/largely crystalline HfO₂ with an oxide layer of 75% P and 25% Ba", "family": "dipole layers between amorphous silica and largely crystalline hafnia", "design": {"dopant": "P", "codopant": "Ba", "share": 25}, "added_cations_1e14_per_cm2": {"Ba": 1.81, "P": 5.44}, "method": "Learned potentials made this structure. NEP89 quenched the two films, and PET-MAD relaxed them, and then, with every mass set to 25 u, melted the middle of the stack at 5000 K, held it at 3200 K for 4.5 ps, cooled it to 1400 K in 9 ps and then to 100 K, and relaxed it. r²SCAN at 500 eV (PAW, Γ point, dipole correction) then relaxed it for up to 12 steps, towards 0.12 eV/Å. Atoms tagged 0 stayed where the potentials put them, and those tagged 2 moved as one body. The undoped stacks' and crystalline oxides' values were calculated beforehand in the DFT code, with the same PAW files. A threshold shift is the vacuum step of a blank, which is the same stack with a layer of HfO₂, less this stack's. In trials with P alone, no chain of bonds joined the silica to the hafnia in 3 of 16 cells. The shift of such a cell is that of two separate faces with the oxide between them, and not of a bonded gate stack.", "check_against_measurements": "This method missed its check: for six elements, differences between mean shifts were 0.32 V off, where 0.25 was allowed and predicting no change gives 0.44. That supports a large change's direction, and not its size. The other quantities are unchecked. No measured shift was compared for Ba. No measured shift was compared for P.", "limits": "There is no silicon channel, gate metal or fixed charge, and the layer was put at the interface by hand. The potentials have no explicit long-range electrostatics. PET-MAD's energies favour large dipoles more than r²SCAN's do, so it probably exaggerates differences between layers. The slab's free faces can set its gap. The melt's height is fixed by an assumed volume for each oxide, which the added thickness mostly repeats.", "note": "This is one small glass. Its step scatters from glass to glass by 0.6 to 1.2 V, depending on the layer, so only the mean of many is a prediction. A state's shares are as the DFT code divides it among the atoms, and another division would give other shares.", "zero_of_the_shifts": "The blank only adds HfO₂ to HfO₂, which should shift nothing, yet its vacuum step lies 0.26 ± 0.05 V from that of the stack with no layer, for an unknown cause. So the zero of these shifts is unsure by about that much, and those from the blank were mostly more negative than the measured ones.", "threshold_shift_of_all_cells_V": {"mean": -0.817, "standard_error": 0.097, "cells": 127, "mean_from_the_stack_with_no_layer": -0.553}, "r2SCAN": {"vacuum_step_hafnia_less_silica_eV": -0.174, "slab_gap_eV": 4.155, "highest_filled_state_shares": {"O": 0.94, "Si": 0.0, "Hf": 0.05, "P": 0.01, "Ba": 0.0}, "lowest_empty_state_shares": {"O": 0.46, "Si": 0.0, "Hf": 0.53, "P": 0.0, "Ba": 0.0}, "threshold_shift_V": -1.647, "largest_force_left_eV_per_angstrom": 0.077, "dopants": {"Ba": {"effective_coordination_number": 5.52, "oxygen_bond_angstrom": 2.705, "share_of_its_oxygens_on_Si": 0.17, "share_of_its_oxygens_on_Hf": 0.42}, "P": {"effective_coordination_number": 3.88, "oxygen_bond_angstrom": 1.539, "share_of_its_oxygens_on_Si": 0.18, "share_of_its_oxygens_on_Hf": 0.5}}, "Si_O_Si_bridges": 46, "oxygens_on_one_Si": 4, "O_O_bonds": 0}, "structure_from_the_learned_potentials": {"cell_angstrom": [10.5, 10.5, 30.0], "elements": "O O Si O O O O O O Si Si Si Si O O Si O Si O O O Si Si O O Si O O Si O O O O Si O Si Si O O Si O O O O O O O O Si O O O Si O O O O Si Si Si Si O Si Si O O O O O Si O O Hf O O Hf O Hf Hf O O O Hf Hf O O Hf O Hf O Hf O O O Hf O Hf O O O O O Hf O O O O O O O O O O O O O O O O Hf O O Hf Hf O O O Hf O O Hf Hf O O O Hf O O Hf Hf O Hf Hf Hf O O P O O O O O O Ba P O O O P Ba O O O P P O O P O", "tags": "1100100101001000111011101110101010011110011010010110010101100001001110102121212121212111222222121111122122221112111121111112112222112222122121221111111111111111111111111", "positions_angstrom": [[1.802, 2.501, 15.271], [4.334, 8.45, 9.798], [0.344, 5.976, 6.102], [9.718, 9.804, 5.29], [4.615, 2.438, 10.396], [4.152, 6.838, 7.789], [7.251, 0.693, 5.175], [8.251, 4.597, 11.194], [0.529, 8.757, 7.409], [6.895, 8.916, 10.928], [0.458, 9.596, 8.781], [3.5, 6.407, 6.362], [4.98, 5.299, 11.918], [6.832, 5.11, 6.652], [0.654, 3.058, 7.834], [5.507, 4.121, 6.52], [6.885, 10.019, 9.707], [9.558, 8.406, 11.066], [7.845, 5.692, 8.95], [6.113, 8.684, 7.794], [1.573, 2.366, 10.319], [5.574, 3.457, 9.575], [8.017, 6.056, 10.485], [4.323, 5.068, 5.905], [0.415, 8.443, 11.958], [1.606, 9.414, 11.41], [8.323, 5.632, 14.158], [5.189, 3.599, 8.028], [0.474, 2.123, 9.138], [5.562, 2.706, 5.648], [5.528, 4.87, 10.432], [8.28, 10.356, 7.378], [8.287, 9.146, 11.713], [6.818, 10.139, 8.061], [4.544, 0.043, 5.258], [1.608, 1.828, 11.86], [4.434, 2.451, 12.012], [5.609, 9.05, 11.908], [9.672, 9.128, 9.624], [5.759, 1.071, 5.812], [3.595, 9.379, 7.409], [4.172, 6.686, 11.806], [7.061, 2.837, 9.684], [9.48, 6.137, 7.032], [3.116, 1.637, 12.379], [8.721, 3.647, 7.382], [3.735, 7.748, 5.4], [1.694, 9.262, 9.801], [0.486, 8.895, 5.775], [9.587, 2.477, 9.903], [9.388, 6.808, 10.914], [1.92, 6.02, 6.58], [4.563, 8.34, 8.213], [8.168, 2.143, 12.04], [1.916, 9.595, 5.33], [4.085, 9.669, 16.322], [0.292, 7.362, 5.206], [4.285, 8.252, 11.397], [7.177, 2.052, 13.302], [8.717, 0.44, 5.906], [3.476, 9.358, 5.78], [0.119, 4.393, 5.623], [10.071, 3.192, 6.617], [8.301, 3.034, 10.696], [9.642, 1.796, 5.905], [0.574, 0.648, 8.405], [3.001, 8.981, 12.056], [1.005, 0.34, 11.831], [5.678, 1.752, 12.772], [8.234, 5.179, 7.519], [6.914, 7.274, 10.634], [5.866, 0.78, 7.408], [6.64, 5.92, 23.299], [4.798, 0.178, 19.296], [4.891, 7.034, 23.008], [6.843, 6.938, 18.556], [6.638, 4.547, 24.771], [4.916, 4.777, 20.549], [1.392, 3.257, 24.399], [8.37, 6.978, 19.922], [3.142, 4.548, 24.77], [6.812, 0.101, 21.071], [8.391, 8.507, 24.394], [3.322, 1.617, 19.505], [1.393, 9.762, 22.812], [0.727, 8.764, 18.606], [8.484, 5.079, 20.522], [8.402, 1.854, 18.957], [3.14, 5.92, 23.296], [3.14, 9.797, 24.771], [10.141, 0.674, 23.295], [10.141, 4.55, 24.771], [3.141, 2.107, 24.825], [6.641, 7.356, 24.824], [1.249, 9.555, 20.664], [1.392, 4.511, 22.815], [9.558, 8.725, 17.431], [9.965, 3.905, 19.709], [1.797, 2.96, 20.117], [7.091, 3.44, 14.133], [7.212, 4.956, 18.853], [8.389, 4.512, 22.816], [8.391, 3.256, 24.398], [8.416, 7.18, 17.294], [10.141, 2.108, 24.823], [3.14, 7.356, 24.821], [4.891, 1.785, 23.008], [10.141, 7.359, 24.822], [0.768, 2.678, 12.942], [10.238, 5.825, 21.253], [8.6, 10.258, 16.363], [8.389, 9.761, 22.811], [10.107, 8.573, 21.096], [10.3, 0.748, 21.113], [8.64, 8.96, 14.245], [3.152, 0.5, 21.213], [8.39, 7.036, 23.007], [2.855, 8.421, 21.113], [6.608, 5.5, 21.268], [2.168, 8.944, 17.118], [0.549, 8.334, 16.124], [4.784, 2.972, 19.93], [10.476, 1.919, 19.518], [6.64, 0.671, 23.298], [1.554, 0.538, 19.176], [6.152, 8.099, 20.232], [10.14, 9.8, 24.764], [1.392, 8.507, 24.395], [4.89, 9.758, 22.814], [1.392, 1.788, 23.008], [8.204, 8.794, 20.93], [1.345, 4.842, 20.572], [4.892, 4.509, 22.813], [6.642, 2.106, 24.824], [6.641, 9.798, 24.77], [4.891, 8.504, 24.397], [4.617, 6.016, 18.758], [8.39, 1.787, 23.007], [3.14, 0.671, 23.299], [4.554, 9.281, 20.761], [1.39, 7.036, 23.006], [6.947, 0.558, 19.119], [10.14, 5.922, 23.299], [4.892, 3.256, 24.397], [6.157, 5.548, 13.012], [9.97, 3.391, 14.936], [3.256, 6.713, 18.343], [7.735, 0.908, 14.323], [4.184, 4.001, 12.46], [3.188, 5.468, 21.208], [2.941, 2.107, 17.47], [6.387, 9.541, 15.227], [5.973, 8.481, 17.451], [10.467, 6.831, 14.163], [5.565, 9.679, 16.61], [1.492, 4.747, 14.149], [2.916, 6.91, 16.86], [2.091, 5.912, 18.971], [0.839, 3.427, 14.354], [8.311, 3.554, 16.853], [1.582, 0.286, 16.359], [6.133, 0.494, 17.177], [6.271, 5.222, 15.596], [1.675, 1.768, 16.686], [7.92, 9.988, 15.008], [3.408, 8.211, 18.748], [0.404, 2.254, 17.41], [6.957, 5.055, 14.288], [8.299, 9.565, 19.026]]}, "structure_after_r2SCAN": {"cell_angstrom": [10.5, 10.5, 30.0], "elements": "O O Si O O O O O O Si Si Si Si O O Si O Si O O O Si Si O O Si O O Si O O O O Si O Si Si O O Si O O O O O O O O Si O O O Si O O O O Si Si Si Si O Si Si O O O O O Si O O Hf O O Hf O Hf Hf O O O Hf Hf O O Hf O Hf O Hf O O O Hf O Hf O O O O O Hf O O O O O O O O O O O O O O O O Hf O O Hf Hf O O O Hf O O Hf Hf O O O Hf O O Hf Hf O Hf Hf Hf O O P O O O O O O Ba P O O O P Ba O O O P P O O P O", "tags": "1100100101001000111011101110101010011110011010010110010101100001001110102121212121212111222222121111122122221112111121111112112222112222122121221111111111111111111111111", "positions_angstrom": [[1.873, 2.951, 15.307], [4.321, 8.497, 9.784], [0.344, 5.976, 6.102], [9.718, 9.804, 5.29], [4.645, 2.434, 10.422], [4.152, 6.838, 7.789], [7.251, 0.693, 5.175], [8.265, 4.588, 11.125], [0.529, 8.757, 7.409], [6.918, 8.907, 10.93], [0.458, 9.596, 8.781], [3.5, 6.407, 6.362], [4.927, 5.351, 11.872], [6.832, 5.11, 6.652], [0.654, 3.058, 7.834], [5.507, 4.121, 6.52], [6.906, 10.015, 9.703], [9.575, 8.393, 11.058], [7.832, 5.718, 8.928], [6.113, 8.684, 7.794], [1.541, 2.386, 10.358], [5.568, 3.465, 9.578], [8.047, 6.067, 10.468], [4.323, 5.068, 5.905], [0.424, 8.468, 11.962], [1.595, 9.475, 11.435], [8.401, 5.958, 13.611], [5.189, 3.599, 8.028], [0.483, 2.119, 9.143], [5.562, 2.706, 5.648], [5.51, 4.887, 10.406], [8.28, 10.356, 7.378], [8.307, 9.119, 11.721], [6.818, 10.139, 8.061], [4.544, 0.043, 5.258], [1.593, 1.893, 11.926], [4.419, 2.527, 12.036], [5.621, 9.062, 11.888], [9.676, 9.138, 9.623], [5.759, 1.071, 5.812], [3.595, 9.379, 7.409], [4.123, 6.738, 11.742], [7.06, 2.858, 9.612], [9.48, 6.137, 7.032], [3.115, 1.684, 12.403], [8.721, 3.647, 7.382], [3.735, 7.748, 5.4], [1.687, 9.317, 9.823], [0.486, 8.895, 5.775], [9.571, 2.453, 9.845], [9.439, 6.808, 10.817], [1.92, 6.02, 6.58], [4.563, 8.34, 8.213], [8.14, 2.126, 11.947], [1.916, 9.595, 5.33], [4.111, 10.071, 16.302], [0.292, 7.362, 5.206], [4.276, 8.306, 11.384], [7.234, 2.215, 13.271], [8.717, 0.44, 5.906], [3.476, 9.358, 5.78], [0.119, 4.393, 5.623], [10.071, 3.192, 6.617], [8.296, 3.032, 10.627], [9.642, 1.796, 5.905], [0.574, 0.648, 8.405], [3.009, 9.062, 12.052], [0.994, 0.394, 11.901], [5.687, 1.962, 12.864], [8.234, 5.179, 7.519], [6.931, 7.272, 10.628], [5.866, 0.78, 7.408], [6.664, 6.534, 23.386], [4.819, 0.786, 19.353], [4.916, 7.648, 23.095], [6.862, 7.456, 18.696], [6.663, 5.161, 24.858], [4.929, 5.373, 20.664], [1.417, 3.871, 24.486], [8.385, 7.541, 20.061], [3.166, 5.162, 24.857], [6.853, 0.662, 21.101], [8.416, 9.121, 24.482], [3.343, 2.216, 19.582], [1.418, 10.376, 22.9], [0.776, 9.334, 18.667], [8.504, 5.645, 20.658], [8.44, 2.348, 18.945], [3.164, 6.534, 23.384], [3.165, 10.411, 24.858], [10.165, 1.288, 23.382], [10.165, 5.164, 24.859], [3.166, 2.721, 24.913], [6.666, 7.97, 24.911], [1.285, 10.163, 20.744], [1.417, 5.125, 22.902], [9.598, 9.128, 17.541], [9.943, 4.468, 19.782], [1.791, 3.536, 20.187], [7.347, 3.662, 13.97], [7.205, 5.485, 19.0], [8.414, 5.126, 22.903], [8.416, 3.87, 24.486], [8.495, 7.544, 17.434], [10.166, 2.722, 24.91], [3.164, 7.97, 24.909], [4.916, 2.399, 23.096], [10.166, 7.973, 24.91], [0.791, 2.79, 13.015], [10.267, 6.398, 21.34], [8.637, 10.531, 16.358], [8.414, 10.375, 22.898], [10.138, 9.187, 21.16], [10.306, 1.368, 21.199], [8.648, 9.149, 14.284], [3.179, 1.119, 21.295], [8.415, 7.65, 23.095], [2.905, 9.045, 21.137], [6.618, 6.129, 21.363], [2.186, 9.413, 17.147], [0.572, 8.726, 16.206], [4.764, 3.575, 20.057], [10.494, 2.487, 19.58], [6.665, 1.285, 23.386], [1.564, 1.126, 19.266], [6.138, 8.693, 20.29], [10.165, 10.414, 24.852], [1.416, 9.121, 24.482], [4.915, 10.372, 22.901], [1.417, 2.402, 23.095], [8.241, 9.369, 21.025], [1.369, 5.413, 20.662], [4.916, 5.123, 22.9], [6.666, 2.72, 24.912], [6.666, 10.412, 24.857], [4.916, 9.118, 24.484], [4.627, 6.522, 18.831], [8.415, 2.401, 23.094], [3.165, 1.285, 23.386], [4.605, 9.919, 20.856], [1.415, 7.65, 23.094], [6.983, 1.058, 19.126], [10.164, 6.536, 23.386], [4.916, 3.87, 24.484], [6.081, 5.604, 12.965], [10.12, 4.006, 14.92], [3.273, 7.196, 18.37], [7.822, 1.11, 14.293], [4.083, 4.078, 12.387], [3.196, 6.077, 21.292], [2.977, 2.637, 17.528], [6.407, 9.85, 15.232], [5.952, 8.798, 17.429], [10.533, 7.042, 14.338], [5.587, 10.022, 16.609], [1.669, 5.009, 13.841], [2.949, 7.325, 16.88], [2.104, 6.411, 19.015], [0.951, 3.785, 14.278], [8.492, 4.238, 17.016], [1.614, 0.781, 16.459], [6.188, 0.802, 17.202], [6.705, 5.49, 15.46], [1.718, 2.272, 16.747], [7.959, 10.218, 15.018], [3.399, 8.697, 18.744], [0.451, 2.804, 17.44], [7.164, 5.261, 14.063], [8.298, 10.033, 19.058]]}, "run_times": ["melt and quench of 2 cells with the learned potential PET-MAD, 64 runs (169 atoms): 2,009 to 7,471 s each on 4 vCPUs (AMD EPYC, Intel Xeon).", "r²SCAN relaxation, 128 runs (169 atoms): 152 to 1,384 s each on 16 vCPUs (AMD EPYC, Intel Xeon).", "HSE06 single point, 4 runs (169 atoms): 619 to 763 s each on 16 vCPUs (AMD EPYC)."]}